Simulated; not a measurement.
{"formula": "RuO2", "space_group": "P4_2/mnm", "property": "relaxed structure and ground state", "method": {"name": "AM05", "program": "VASP 6.6.1", "in_general": "The crystal is relaxed with density functional theory in VASP, a plane-wave PAW code, using AM05, a GGA functional, with spin. DFT starts from a learned potential's guess (PET-MAD or PET-OMat) where that lies near the starting structure, and from the starting structure too where the guess goes far. A few collinear magnetic orders are tried wherever a moment survives, and the relaxation keeps the starting symmetry unless such an order lowers it. All this is at 0 K, for perfectly ordered crystals, without zero-point energy, spin–orbit coupling, a Hubbard U or long-range dispersion forces. VASP gives the energies, forces and stresses, and our own optimiser moves the atoms and the cell, with the stress corrected for the finite cutoff."}, "structure": {"cell": {"a": 4.47, "c": 3.086}, "sites": [["Ru", "2a", 0, 0, 0], ["O", "4f", 0.3062, 0.3062, 0]], "relaxed_in": "AM05", "starting_structure": "a measured one from the Crystallography Open Database", "before_relaxation": {"space_group": "P4_2/mnm", "cell": {"a": 4.492, "c": 3.107}, "sites": [["Ru", "2a", 0, 0, 0], ["O", "4f", 0.3058, 0.3058, 0]]}}, "values": {"volume_Å3_per_atom": 10.28, "density_g_per_cm3": 7.17, "band_gap_eV": 0.0, "magnetic_order": "none"}, "measured": ["Measured at an unlisted temperature: a = 4.492 Å and c = 3.107 Å (Baur and Khan, Acta Crystallographica B, 1971; COD 9007541). The relaxed volume is 1.6% smaller. In the measured cell, the relaxed fractional coordinates put every atom within 0.01 Å of its measured place."], "notes_on_the_results": {"notes": ["Relaxed RuO₂: space group P4_2/mnm, 6 atoms in the primitive cell, 10.28 Å³ per atom, 7.17 g/cm³", "Neighbours: Ru has 6 O (2 at 1.94 and 4 at 1.97 Å) [RuO₆ octahedron, angles 77 to 103°]. O has 3 Ru (1 at 1.94 and 2 at 1.97 Å). The shortest Ru–Ru distance is 3.09 Å.", "Elemental O couldn't be calculated in AM05, so there is no formation energy.", "Magnetism: no moments. No lower state came from starting with parallel or opposed spins.", "Band gap (AM05): none, so it is a metal. The density of states at the Fermi level, averaged over about 0.1 eV, is 0.58 per eV per atom."]}, "run_times": {"this_calculation": ["VASP, AM05 single point, 9 runs: from 12 s (6 atoms, 192 k-points, light settings) to 85 s (12 atoms, 96 k-points, spin-polarised, light settings) on 16 vCPUs, summing to 6.5 min.", "The learned potential PET-OMat, finite-difference Hessian to precondition DFT's relaxation (6 atoms): 12 s on 4 vCPUs (AMD EPYC).", "VASP, AM05 relaxation (6 atoms, 300 k-points, 3 steps): 46 s on 16 vCPUs (AMD EPYC).", "VASP, AM05 single point with band energies (6 atoms, 686 k-points, bands at 194 k-points): 41 s on 16 vCPUs (AMD EPYC).", "Together these used 2.1 vCPU-hours."]}}